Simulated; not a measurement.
{"formula": "C10H8B2N4F4", "space_group": "C2/m", "property": "band gap", "method": {"name": "HSE06, without phonons or spin–orbit coupling, but for the values that name the coupling", "program": "dft", "known_error": ""}, "notes": ["Coordinates of k are in the reciprocal axes of the conventional cell."], "structure": {"cell": {"a": 12.081, "b": 6.543, "c": 6.919, "beta": 106.14}, "sites": [["C", "4i", 0.094, 0, 0.3464], ["C", "4i", 0.2034, 0, 0.4797], ["C", "4i", 0.3116, 0, 0.442], ["C", "4i", 0.3333, 0, 0.7752], ["C", "4i", 0.3933, 0, 0.6292], ["H", "4i", 0.0842, 0, 0.186], ["H", "4i", 0.3246, 0, 0.2938], ["H", "4i", 0.3661, 0, 0.9367], ["H", "4i", 0.4858, 0, 0.6611], ["B", "4i", 0.1201, 0, 0.7804], ["N", "4i", 0.0031, 0, 0.6012], ["N", "4i", 0.2192, 0, 0.6853], ["F", "8j", 0.1195, 0.1729, 0.8965]], "relaxed_in": "r²SCAN+rVV10", "starting_structure": "a measured one from the Crystallography Open Database"}, "values": {"band_gap_eV": 2.23, "gap_type": "direct", "valence_top_at": "zone-boundary point k = (1, 0, −0.5)", "conduction_bottom_at": "zone-boundary point k = (1, 0, −0.5)", "least_direct_gap_eV": 2.23, "band_gap_with_spin_orbit_eV": 2.23}, "ground_state": {"method": "r²SCAN+rVV10", "program": "dft", "energy_above_hull_meV_per_atom": 237, "band_gap_eV": 1.65, "magnetic_order": "none"}, "notes_on_the_results": {"notes": ["Spin–orbit coupling doesn't change the gap in r²SCAN on this structure, and so is taken not to change HSE06's."]}, "run_times": {"this_property": ["HSE06 single point with band energies (28 atoms, 48 k-points, bands at 3 k-points): 20 s on 16 vCPUs (AMD EPYC).", "r²SCAN single point (28 atoms, 48 k-points): 10 s on 4 vCPUs (AMD EPYC).", "r²SCAN single point (28 atoms, 144 k-points): 8 s on 16 vCPUs (AMD EPYC).", "r²SCAN single point with band energies, 3 runs (28 atoms, 48 k-points): from 5 s (bands at 32 k-points) to 11 s (bands at 107 k-points) on 16 vCPUs (AMD EPYC), summing to 23 s.", "r²SCAN+SOC single point with band energies (28 atoms, 48 k-points, with a search for the band edges over many further k-points): 11 s on 16 vCPUs (AMD EPYC).", "Together these used 17 vCPU-minutes.", "Of these, the runs added for a study of the band edges with spin–orbit coupling (methods run: r²SCAN, r²SCAN+SOC) used 12 vCPU-minutes.", "A calculation may also rest on runs that weren't added for it."]}}